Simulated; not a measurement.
{"series": "on bare Al(111): first L is adsorbed alone; and in this step it breaks at its C–H bond", "what_changes": "the ligand L", "about": "These values are gathered from the members' own records, and the series may have further members that aren't given here. A pair of members is compared in the methods that have both. The methods disagree on it if two put it in opposite orders, each by more than any stated margin, and it's otherwise too close to tell if one is within that margin. Signs are counted likewise. A percentage is null where the mean size is within the margin. Agreement between methods doesn't show that they're right.", "quantities": [{"quantity": "the barrier from the lowest earlier minimum on the surface to the saddle, in eV", "methods_and_checks": ["Plane-wave PAW DFT on slabs in the DFT code, with no zero-point terms. A learned potential proposed the structures, r²SCAN+rVV10 converged them, and any other method is a single point on those. This sort of step passed our check against measurements. Against 3 measured barriers to breaking a C–H bond of an alkyl or of formate, on Cu and Al, with zero-point terms added, r²SCAN+rVV10 was off by 0.17 eV on average (16% of their mean size), and too low in each. On the same structures the error was 0.20 eV (19%) in rev-vdW-DF2, 0.23 eV (22%) in RPBE. Of 2 differences over 0.3 eV between those cases, r²SCAN+rVV10 had the right sign in 2, and was off by 0.21 eV (30%) on average. One reference rests on a desorption peak with an assumed prefactor, and no other bond or metal was checked. RPBE has no dispersion term, so can put a state that dispersion binds, as it does a large adsorbed molecule, far too high. The methods' agreement is therefore also counted without it."], "members": [{"member": "Cp", "note": "Its own record lists a doubt.", "r²SCAN+rVV10": 2.07, "rev-vdW-DF2": 2.01, "RPBE": 2.09}, {"member": "Et", "r²SCAN+rVV10": 1.53, "rev-vdW-DF2": 1.45, "RPBE": 1.52}, {"member": "Me", "r²SCAN+rVV10": 1.87, "rev-vdW-DF2": 1.81, "RPBE": 1.98}, {"member": "OMe", "r²SCAN+rVV10": 1.92, "rev-vdW-DF2": 1.86, "RPBE": 1.92}], "agreement": {"margin": 0.03, "all methods but RPBE": {"on_each_member's_sign": {"agree": 4, "disagree": 0}, "on_each_pair's_order": {"agree": 6, "disagree": 0}}, "all methods": {"on_each_member's_sign": {"agree": 4, "disagree": 0}, "on_each_pair's_order": {"agree": 5, "disagree": 1}}, "rev-vdW-DF2 against r²SCAN+rVV10": {"on_each_member's_sign": {"agree": 4, "disagree": 0}, "on_each_pair's_order": {"agree": 6, "disagree": 0}, "mean_difference": -0.065, "mean_absolute_difference_as_percent_of_the_mean_size": 3.5, "mean_absolute_difference_in_changes_between_members_as_percent_of_their_mean_size": 3.6}, "RPBE against r²SCAN+rVV10": {"on_each_member's_sign": {"agree": 4, "disagree": 0}, "on_each_pair's_order": {"agree": 5, "disagree": 1}, "mean_difference": 0.03, "mean_absolute_difference_as_percent_of_the_mean_size": 1.9, "mean_absolute_difference_in_changes_between_members_as_percent_of_their_mean_size": 22.8}}}, {"quantity": "the largest rise on the whole way from the reactants to the products, any desorption included, in eV", "methods_and_checks": ["Plane-wave PAW DFT on slabs in the DFT code, with no zero-point terms. A learned potential proposed the structures, r²SCAN+rVV10 converged them, and any other method is a single point on those. This sort of step passed our check against measurements. Against 3 measured barriers to breaking a C–H bond of an alkyl or of formate, on Cu and Al, with zero-point terms added, r²SCAN+rVV10 was off by 0.17 eV on average (16% of their mean size), and too low in each. On the same structures the error was 0.20 eV (19%) in rev-vdW-DF2, 0.23 eV (22%) in RPBE. Of 2 differences over 0.3 eV between those cases, r²SCAN+rVV10 had the right sign in 2, and was off by 0.21 eV (30%) on average. One reference rests on a desorption peak with an assumed prefactor, and no other bond or metal was checked. RPBE has no dispersion term, so can put a state that dispersion binds, as it does a large adsorbed molecule, far too high. The methods' agreement is therefore also counted without it."], "members": [{"member": "Cp", "note": "Its own record lists a doubt.", "r²SCAN+rVV10": 2.07, "rev-vdW-DF2": 2.01, "RPBE": 2.09}, {"member": "Et", "r²SCAN+rVV10": 1.53, "rev-vdW-DF2": 1.45, "RPBE": 1.52}, {"member": "Me", "r²SCAN+rVV10": 1.87, "rev-vdW-DF2": 1.81, "RPBE": 1.98}, {"member": "OMe", "r²SCAN+rVV10": 1.92, "rev-vdW-DF2": 1.86, "RPBE": 1.92}], "agreement": {"margin": 0.03, "all methods but RPBE": {"on_each_member's_sign": {"agree": 4, "disagree": 0}, "on_each_pair's_order": {"agree": 6, "disagree": 0}}, "all methods": {"on_each_member's_sign": {"agree": 4, "disagree": 0}, "on_each_pair's_order": {"agree": 5, "disagree": 1}}, "rev-vdW-DF2 against r²SCAN+rVV10": {"on_each_member's_sign": {"agree": 4, "disagree": 0}, "on_each_pair's_order": {"agree": 6, "disagree": 0}, "mean_difference": -0.065, "mean_absolute_difference_as_percent_of_the_mean_size": 3.5, "mean_absolute_difference_in_changes_between_members_as_percent_of_their_mean_size": 3.6}, "RPBE against r²SCAN+rVV10": {"on_each_member's_sign": {"agree": 4, "disagree": 0}, "on_each_pair's_order": {"agree": 5, "disagree": 1}, "mean_difference": 0.03, "mean_absolute_difference_as_percent_of_the_mean_size": 1.9, "mean_absolute_difference_in_changes_between_members_as_percent_of_their_mean_size": 22.8}}}, {"quantity": "the reaction energy, in eV", "methods_and_checks": ["Plane-wave PAW DFT on slabs in the DFT code, with no zero-point terms. A learned potential proposed the structures, r²SCAN+rVV10 converged them, and any other method is a single point on those. This sort of step passed our check against measurements. Against 3 measured barriers to breaking a C–H bond of an alkyl or of formate, on Cu and Al, with zero-point terms added, r²SCAN+rVV10 was off by 0.17 eV on average (16% of their mean size), and too low in each. On the same structures the error was 0.20 eV (19%) in rev-vdW-DF2, 0.23 eV (22%) in RPBE. Of 2 differences over 0.3 eV between those cases, r²SCAN+rVV10 had the right sign in 2, and was off by 0.21 eV (30%) on average. One reference rests on a desorption peak with an assumed prefactor, and no other bond or metal was checked. RPBE has no dispersion term, so can put a state that dispersion binds, as it does a large adsorbed molecule, far too high. The methods' agreement is therefore also counted without it."], "members": [{"member": "Cp", "note": "Its own record lists a doubt.", "r²SCAN+rVV10": 0.73, "rev-vdW-DF2": 0.81, "RPBE": 0.94}, {"member": "Et", "note": "In RPBE another of its products lies lower.", "r²SCAN+rVV10": 1.05, "rev-vdW-DF2": 0.94, "RPBE": 1.21}, {"member": "Me", "note": "On a finer k-mesh, r²SCAN+rVV10 gives 0.9 eV.", "r²SCAN+rVV10": 0.87, "rev-vdW-DF2": 0.9, "RPBE": 1.12}, {"member": "OMe", "r²SCAN+rVV10": 0.83, "rev-vdW-DF2": 0.83, "RPBE": 0.96}], "agreement": {"margin": 0.03, "all methods but RPBE": {"on_each_member's_sign": {"agree": 4, "disagree": 0}, "on_each_pair's_order": {"agree": 5, "disagree": 0, "too_close_to_tell": 1}}, "all methods": {"on_each_member's_sign": {"agree": 4, "disagree": 0}, "on_each_pair's_order": {"agree": 5, "disagree": 0, "too_close_to_tell": 1}}, "rev-vdW-DF2 against r²SCAN+rVV10": {"on_each_member's_sign": {"agree": 4, "disagree": 0}, "on_each_pair's_order": {"agree": 5, "disagree": 0, "too_close_to_tell": 1}, "mean_difference": 0.0, "mean_absolute_difference_as_percent_of_the_mean_size": 6.3, "mean_absolute_difference_in_changes_between_members_as_percent_of_their_mean_size": 60.0}, "RPBE against r²SCAN+rVV10": {"on_each_member's_sign": {"agree": 4, "disagree": 0}, "on_each_pair's_order": {"agree": 5, "disagree": 0, "too_close_to_tell": 1}, "mean_difference": 0.188, "mean_absolute_difference_as_percent_of_the_mean_size": 21.6, "mean_absolute_difference_in_changes_between_members_as_percent_of_their_mean_size": 41.0}}}]}